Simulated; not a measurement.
{"formula": "CuAlS2", "space_group": "I-42d", "property": "point defect", "of": {"defect": "interstitial H"}, "method": {"name": "DD-RSH-CAM supercell at one k-point, with the atoms held where r²SCAN left them after a search in PBEsol, and corrected for its size", "program": "VASP 6.6.1, with our DFT code for the band gap and the permittivities, and pydefect 0.10.1 for the correction", "known_error": "Hydrogen's levels were 0.13 eV from measured ones on average in eight semiconductors, though in wide gaps it came out deep where a shallow state is also seen."}, "notes": ["Charges from +1 to −1 were calculated, in a supercell of 48 atoms whose images lie 9.9 Å apart. There, at one mean-value k-point, away from Γ, VASP relaxed eleven defect structures with PBEsol, and then, with r²SCAN, the best at each charge that the defect held. A relaxation stops, often at its first step in the second functional, once it is predicted to gain under 4 meV more in the first or 8 meV in the second, and that gain is counted. One that runs out of steps may have up to 50 meV left. The size correction (after Kumagai and Oba) uses a static permittivity of 7.8 to 8.1 by axis.", "Only its likeliest places were calculated, so a lower one may have been missed. Only the nearest neighbours are listed, so longer bonds may be left out.", "The remaining notes are on the crystal's structure and ground state.", "r²SCAN puts Cu's and Ag's filled d levels too high, so such a compound's gap is typically 0.6 to 1.1 eV too narrow, and can close."], "caution": "Some of these results are doubtful; see the notes after them.", "values": {"host_band_gap_eV": 3.94, "stable_charges": [1, -1], "transition_levels": [{"charges": "+1/-1", "above_valence_band_eV": 1.94, "below_conduction_band_eV": 2.01}]}, "structure": {"cell": {"a": 5.294, "c": 10.478}, "sites": [["Cu", "4a", 0, 0, 0], ["Al", "4b", 0, 0, 0.5], ["S", "8d", 0.2568, 0.25, 0.125]], "relaxed_in": "r²SCAN", "starting_structure": "a measured one from the Crystallography Open Database"}, "ground_state": {"method": "r²SCAN", "program": "our DFT code", "energy_above_hull_meV_per_atom": 0, "magnetic_order": "none"}, "notes_on_the_results": {"notes": ["VASP then ran DD-RSH-CAM on four of the defect's structures and on the perfect cell, with the atoms held. Those are the states that were stable in r²SCAN or might become so, and the hybrid hasn't tested any other charge. The valence-band top is the perfect cell's highest level, moved by r²SCAN's step from its k-point to the true top, and the gap of 3.9 eV is DD-RSH-CAM's by our DFT code. DD-RSH-CAM's share of exact exchange falls from 100% at short range to 17% at long range, which is the inverse of the crystal's electronic permittivity, and is half way between at 0.4 Å. In our tests DD-RSH-CAM gives Cu₂O its measured gap, but makes those of CuCl, CuBr and CuI 0.5 to 0.8 eV too wide.", "As the Fermi level rises through the gap, the defect's charge goes from +1 to −1. (+1/−1) lies 1.94 eV above the valence-band top and 2.01 eV below the conduction-band bottom. It takes more than one electron at once (negative U), and there the charge 0 lies 0.30 eV higher.", "Counting from the valence-band top, the study from r²SCAN's energies, in HSE06's gap of 3.2 eV, has (+1/−1) at 1.31 eV. That puts (+1/−1) 1.85 eV below HSE06's conduction-band bottom.", "At a charge of +1, it has 1 S at 1.40 Å, and one Cu atom has moved 0.7 Å away from it. At a charge of −1, it has 2 Al at 1.72 Å.", "At a charge of 0, DD-RSH-CAM leaves a force of 0.9 eV/Å, net of any in the perfect cell, on an atom of a localised state that misses being stable by 0.30 eV, so that state might gain up to some tenths of an eV by relaxing."]}, "run_times": {"this_property": ["Our DFT code, r²SCAN DFPT permittivity and Born charges with their ground state (8 atoms, 5×5×5 k-mesh, 6×6×6 k-mesh for the field's response in a reduced basis): 89 s on 16 vCPUs (AMD EPYC).", "Our DFT code, RPA@r²SCAN dielectric matrix at one q-point with its ground state (8 atoms, 9 k-points, 1,318 empty bands, 150 eV screening cutoff): 67 s on 16 vCPUs (Intel Xeon).", "Our DFT code, DD-RSH-CAM single point (8 atoms, 75 k-points): 21 s on 16 vCPUs (AMD EPYC).", "Our DFT code, DD-RSH-CAM's screened stand-in single point with band energies (8 atoms, 75 k-points, bands at 2 k-points): 32 s on 16 vCPUs (Intel Xeon).", "Our DFT code, r²SCAN single point (8 atoms, 75 k-points): 2 s on 4 vCPUs (AMD EPYC).", "Our DFT code, HSE06 single point with band energies (8 atoms, 75 k-points, bands at 2 k-points): 17 s on 16 vCPUs (AMD EPYC).", "Our DFT code, r²SCAN single point with band energies (8 atoms, 147 k-points, bands at 4 k-points): 3 s on 4 vCPUs (AMD EPYC).", "Our DFT code, r²SCAN DFPT Γ-point phonons, permittivity and Born charges with their ground state (8 atoms, 5×5×5 k-mesh, 6×6×6 k-mesh for the field's response in a reduced basis): 66 s on 16 vCPUs (AMD EPYC).", "pydefect, finite-size charge corrections, 17 runs: 2 to 3 s each on 4 vCPUs, summing to 35 s.", "Its runs, timed or not, include those on the perfect crystal, and the semilocal search for the defect's structures."]}}